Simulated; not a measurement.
{"formula": "ScInSe2", "space_group": "R3m", "property": "point defect", "of": {"defect": "N on Se's site", "site": ["Se", "3a", 0, 0, 0.6007]}, "method": {"name": "HSE06 supercell at one k-point, with the atoms held where r²SCAN+rVV10 left them after a search in PBEsol, and corrected for its size", "program": "VASP 6.6.1, with our DFT code for the band gap and the permittivities, and pydefect 0.10.1 for the correction", "known_error": "Only two deep acceptors' levels were checked, which were 0.06 and 0.13 eV deeper than measured; those tests had no host whose gap r²SCAN closes."}, "notes": ["A shallow level's depth isn't the hybrid's own, since the model takes its mass and permittivity from the study in r²SCAN."], "caution": "Some of these results are doubtful; see the notes after them.", "structure": {"cell": {"a": 3.869, "c": 23.192}, "sites": [["Sc", "3a", 0, 0, 0], ["In", "3a", 0, 0, 0.168], ["Se", "3a", 0, 0, 0.3999], ["Se", "3a", 0, 0, 0.6007]], "relaxed_in": "r²SCAN+rVV10", "starting_structure": "a calculated one from the Alexandria database"}, "values": {"host_band_gap_eV": 0.4, "stable_charges": [0, -1], "transition_levels": [{"charges": "0/-1", "above_valence_band_eV": 0.0, "below_conduction_band_eV": 0.4, "kind": "shallow acceptor"}]}, "ground_state": {"method": "r²SCAN+rVV10", "program": "our DFT code", "energy_above_hull_meV_per_atom": 46, "magnetic_order": "none"}, "notes_on_the_results": {"notes": ["Charges from +1 to −1 were calculated, in a supercell of 48 atoms whose images lie 11.2 Å apart. There, at one mean-value k-point, away from Γ, VASP relaxed ten defect structures with PBEsol, and then, with r²SCAN+rVV10, the best at each charge that the defect held. A relaxation stops, often at its first step in the second functional, once it is predicted to gain under 4 meV more in the first or 8 meV in the second, and that gain is counted. One that runs out of steps may have up to 50 meV left. The size correction (after Kumagai and Oba) uses a static permittivity of 31 to 83 by axis. That permittivity may not be converged. Of two sites it is on the one that is lowest at a charge of −1, by 0.31 eV in PBEsol. Its other charges were started only there, and on another site its levels may differ.", "VASP then ran HSE06 on two of the defect's structures and on the perfect cell, with the atoms held. Those are the states that were stable in r²SCAN or might become so, and the hybrid hasn't tested any other charge. The valence-band top is the perfect cell's highest level, moved by r²SCAN's step from its k-point to the true top, and the gap of 0.4 eV is HSE06's by our DFT code.", "As the Fermi level rises through the gap, the defect's charge goes from 0 to −1. (0/−1) is shallow: no deeper state of its hole was found, and a hydrogen-like model with a calculated band mass of 0.23 free-electron masses binds it by under 0.01 eV. No positive state was found to be stable in the gap.", "Counting from the valence-band top, the study from r²SCAN+rVV10's energies, in the same gap, has (0/−1) shallow, under 0.01 eV from the valence-band top by a hydrogen-like model.", "At a charge of −1, it has 3 Sc at 2.08 Å and 1 In at 2.36 Å, where Se had 3 Sc at 2.71 Å and 3 In at 3.21 Å (of which 2 In are now 4.10 Å away), and lies 0.8 Å off the site, and one In atom has moved 1.5 Å towards the defect's site.", "In HSE06 some of the charge is in a band at a charge of 0, so that state is left out.", "These further numbers aren't settled. A state at a charge of 0 isn't counted, since some of the charge is in a band. If it is counted, then by HSE06's own states, at 0 and −1, (0/−1) lies 0.64 eV inside the valence band. The energy of so spread a hole depends on the cell. At its one k-point, the perfect crystal's highest filled level lies 0.78 eV below the valence-band top, and the hole gains up to 0.11 eV by exchange with itself.", "With so narrow a gap in r²SCAN the bands are far from parabolic, so the band mass is rough, and so is a shallow level's depth. Only the nearest neighbours are listed, so longer bonds may be left out.", "The remaining notes are on the crystal's structure and ground state.", "Another structure of this formula, one built by analogy with a form of TlScSe₂, in space group R-3m, lies 10 meV per atom below the crystal.", "In r²SCAN+rVV10, a gap as narrow as this crystal's is often half the real one, or less."]}, "run_times": {"this_property": ["Our DFT code, r²SCAN single point, 3 runs (4 atoms): from 7 s (100 k-points) to 36 s (2,646 k-points) on 4 vCPUs (AMD EPYC), summing to 52 s.", "Our DFT code, r²SCAN single point with band energies, 3 runs (4 atoms, 256 k-points): from 11 s (bands at 19 k-points) to 20 s (bands at 151 k-points) on 4 vCPUs (AMD EPYC), summing to 43 s.", "Our DFT code, HSE06 single point with band energies (4 atoms, 196 k-points, bands at 2 k-points): 53 s on 16 vCPUs (AMD EPYC).", "Our DFT code, r²SCAN single point with band energies (4 atoms, 256 k-points, bands at 4 k-points): 7 s on 4 vCPUs (AMD EPYC).", "Our DFT code, r²SCAN DFPT Γ-point phonons, permittivity and Born charges with their ground state (4 atoms, 256 k-points, 500-point k-mesh for the density and further k-points of its own for the field's response): 35 s on 16 vCPUs (AMD EPYC).", "Our DFT code, r²SCAN DFPT Γ-point phonons with their ground state (4 atoms, 1,323 k-points): 27 s on 16 vCPUs (AMD EPYC).", "pydefect, finite-size charge corrections, 10 runs: 2 to 4 s each on 4 vCPUs (AMD EPYC), summing to 28 s.", "Its runs, timed or not, include those on the perfect crystal, and the semilocal search for the defect's structures."]}}